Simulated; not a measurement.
{"formula": "TlCoS4", "space_group": "P-1", "property": "Bader charges", "method": {"name": "r²SCAN+rVV10, with Bader's analysis of the density", "program": "our DFT code", "known_error": "In our tests on over 100 crystals, our DFT code's and VASP's mean charges of an element differed by 0.01 e in the median, and by about 0.3 e at most, in perchlorates, where our DFT code's match a calculation with all the electrons."}, "notes": ["Sites are numbered by element in the order of the structure's list, and are given only where an element's atoms differ by 0.05 e or more.", "A Bader charge is not an oxidation state: in a salt it's usually smaller, and in an alloy it also counts how the atoms share the space.", "Our own script averages the atoms' charges, and gives any maximum of the density on a bond between two like atoms of a non-metal or metalloid to those atoms.", "The values leave out spin–orbit coupling.", "The remaining notes are on the crystal's structure and ground state.", "Without spin–orbit coupling, a narrow gap in r²SCAN+rVV10 of a compound of Sb, Te, Hg or Tl can be too wide as well as too narrow."], "caution": "The crystal's structure or ground state is in some doubt; see the notes after the results.", "structure": {"cell": {"a": 6.764, "b": 6.273, "c": 7.622, "alpha": 69.56, "beta": 65.17, "gamma": 71.92}, "sites": [["Tl", "2i", 0.2264, 0.3324, 0.3738], ["Co", "2i", 0.2433, 0.0077, 1.0028], ["S", "2i", -0.0238, 0.0915, 0.2776], ["S", "2i", 0.0916, 0.7562, -0.0173], ["S", "2i", 0.5033, 0.7511, 0.1105], ["S", "2i", 0.4624, 0.1222, 0.6913]], "relaxed_in": "r²SCAN+rVV10", "starting_structure": "a calculated one from the Alexandria database"}, "values": {"mean_charges_e": {"Tl": 0.61, "Co": 0.73, "S": -0.34}, "charges_of_unlike_sites_e": {"S1": -0.39, "S2": -0.27, "S3": -0.31, "S4": -0.37}, "mean_basin_volumes_Å3": {"Tl": 30.1, "Co": 9.8, "S": 23.8}}, "ground_state": {"method": "r²SCAN+rVV10", "program": "our DFT code", "energy_above_hull_meV_per_atom": 95, "magnetic_order": "none"}, "notes_on_the_results": {"notes": ["The remaining notes are on the crystal's structure and ground state.", "The crystal's relaxation moved far from the starting structure.", "The crystal's strongest bonds, judged by their lengths, formed layers before its relaxation, and now form a three-dimensional network."]}, "run_times": {"this_property": ["Our DFT code, r²SCAN+rVV10 single point with Bader charges (12 atoms, 150 k-points): 19 s on 16 vCPUs (Intel Xeon)."]}}